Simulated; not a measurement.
{"formula": "P2TeSe6", "space_group": "R3", "property": "spin–orbit splittings at the band edges", "method": {"name": "r²SCAN with spin–orbit coupling", "program": "dft", "known_error": "In our tests on 11 semiconductors with no atom heavier than tellurium, r²SCAN's split-off energies were typically 5% under the measured ones (in Carrier and Wei, arXiv:cond-mat/0403409), while its gaps are usually too narrow, and its spin splittings have had only one test against measurement (Sakano et al., arXiv:1205.3005)."}, "notes": ["The bands, and so the gap, were made self-consistent with spin–orbit coupling, with no atom moved.", "Coordinates of k are in the reciprocal axes of the conventional cell.", "The remaining notes are on the crystal's structure and ground state.", "The gap in r²SCAN+rVV10 is typically 20 to 30% too narrow, by our tests.", "With spin–orbit coupling a gap in r²SCAN+rVV10 is usually too narrow, so it needn't be nearer the real one than the gap without."], "structure": {"cell": {"a": 6.466, "c": 20.009}, "sites": [["P", "3a", 0, 0, 0], ["P", "3a", 0, 0, 0.112], ["Te", "3a", 0, 0, 0.3881], ["Se", "9b", 0.0106, 0.6709, 0.8098], ["Se", "9b", 0.0183, 0.3342, 0.6357]], "relaxed_in": "r²SCAN+rVV10", "starting_structure": "a guess, made by putting other elements into another crystal's structure, and relaxing or resizing it with learned potentials"}, "values": {"r²SCAN_gap_without_the_coupling_eV": 1.53, "r²SCAN_gap_with_the_coupling_eV": 1.3, "valence_top_at": "near k = (0.2, −0.17, 1.39)", "conduction_bottom_at": "near k = (0.17, 0.17, 0.03)", "valence_spin_splitting_meV": 70, "conduction_spin_splitting_meV": 270}, "ground_state": {"method": "r²SCAN+rVV10", "program": "dft", "energy_above_hull_meV_per_atom": 0, "magnetic_order": "none"}, "notes_on_the_results": {"notes": ["Without the coupling, neither edge is a threefold level that lies clear of the other bands, so no split-off energy is given.", "Spins at the valence edge: the band's two branches lie 70 meV apart. The edge is a valley away from the k-points at which time reversal makes them meet, so it has no linear coefficient. Of such points the band comes nearest to the edge at the zone-boundary point k = (0, 0, 1.5), 73 meV lower, near which its branches part by 2αk, with α of 0.24 eV Å across [0 0 1] and next to nothing along it.", "Spins at the conduction edge: the band's two branches lie 270 meV apart. The edge is a valley away from the k-points at which time reversal makes them meet, so it has no linear coefficient. Of such points the band comes nearest to the edge at Γ, 108 meV higher, near which its branches part by 2αk, with α of 0.64 eV Å across [0 0 1] and next to nothing along it."]}, "run_times": {"this_property": ["r²SCAN single point, 2 runs (9 atoms): 9 s (50 k-points) and 20 s (196 k-points) on 4 vCPUs (AMD EPYC).", "r²SCAN single point with band energies, 4 runs (9 atoms, 50 k-points): from 13 s (bands at 15 k-points) to 27 s (bands at 69 k-points) on 4 vCPUs (AMD EPYC), summing to 78 s.", "r²SCAN+SOC single point with band energies (9 atoms, 50 k-points, with a search for the band edges over many further k-points): 43 s on 16 vCPUs (AMD EPYC).", "Together these used 19 vCPU-minutes."]}}